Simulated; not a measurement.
{"formula": "ZnAlAsSe", "space_group": "R3m", "property": "self-trapping of a carrier as a small polaron", "of": {"carrier": "electron"}, "method": {"name": "r²SCAN supercell at one k-point, searched from several distortions in PBEsol, with the carrier's self-interaction avoided by taking its energy from an orbital of the distorted, neutral cell and its forces from a run with a twentieth of it", "program": "VASP 6.6.1, with our DFT code for the permittivities", "known_error": "In 34 cases in oxides and halides, of which only three were free holes, it agreed with measurement on whether a carrier traps itself."}, "notes": ["A starting distortion around a single atom was calculated for Zn and Al, and for no other element.", "The remaining notes are on the crystal's structure and ground state.", "The gap in r²SCAN is typically 20 to 30% too narrow, by our tests."], "structure": {"cell": {"a": 4.011, "c": 19.629}, "sites": [["Zn", "3a", 0, 0, 0], ["Al", "3a", 0, 0, 0.496], ["As", "3a", 0, 0, 0.1234], ["Se", "3a", 0, 0, 0.6205]], "relaxed_in": "r²SCAN", "starting_structure": "a calculated one, made by putting other elements into a structure from the Materials Project or the Crystallography Open Database and relaxing it with the learned potential PET-OMat"}, "values": {"trapping_energy_eV": 0.0}, "ground_state": {"method": "r²SCAN", "program": "our DFT code", "energy_above_hull_meV_per_atom": 1, "magnetic_order": "none"}, "notes_on_the_results": {"notes": ["The supercell has 48 atoms, and its images lie 10.6 Å apart. In that cell, at one mean-value k-point, away from Γ, VASP relaxed three starting distortions with PBEsol, in which none bound the electron, and then the likeliest of them with r²SCAN. In r²SCAN, at that k-point, the undistorted cell's lowest empty orbital is 35% on Al, 30% on As, 20% on Zn and 14% on Se, counting only what lies within spheres about the atoms, which would miss much of it if it is s-like.", "No self-trapped electron was found. From the likeliest starting structure it spread too far to count as localised in both functionals, even when the forces that it exerts on the atoms were artificially increased. So the trapping energy is given as 0. A large polaron, wider than the cell, isn't ruled out."]}, "run_times": {"this_property": ["Our DFT code, r²SCAN single point (4 atoms, 108 k-points): 3 s on 4 vCPUs (AMD EPYC 9R45).", "Our DFT code, r²SCAN DFPT Γ-point phonons, permittivity and Born charges with their ground state (4 atoms, 196 k-points, further k-points of its own for the field's response): 57 s on 4 vCPUs (Intel Xeon 6975P-C).", "pydefect, finite-size charge corrections: 2 s on 4 vCPUs (AMD EPYC)."]}}